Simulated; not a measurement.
{"formula": "NbSbO4", "space_group": "P-1", "property": "band gap", "method": {"name": "HSE06, without phonons or spin–orbit coupling, but for the values that name the coupling", "program": "dft", "known_error": "In our tests on 25 oxides of early transition metals to which it gave 2 to 4 eV, HSE06 missed the measured gap, mostly an edge of absorption, by 0.4 eV on average, and was usually too wide."}, "notes": ["HSE06's band edges were sought on its k-mesh, at points where the ground state's bands lie at or near their edges, and where its own levels pointed to a narrower gap. So a place that symmetry doesn't fix is usually taken from those bands, and is only rough.", "The change that spin–orbit coupling makes to the gap is from HSE06 made self-consistent with it.", "Coordinates of k are in the reciprocal axes of the conventional cell."], "values": {"band_gap_eV": 3.47, "gap_type": "indirect, but nearly direct", "valence_top_at": "Γ", "conduction_bottom_at": "near k = (0.03, −0.15, 0.43)", "least_direct_gap_eV": 3.48, "least_direct_gap_at": "Γ", "band_gap_with_spin_orbit_eV": 3.46, "least_direct_gap_with_spin_orbit_eV": 3.47}, "measured": ["Measured on NbSbO4 (Pna21): band gap 3.1 eV (powder, diffuse reflectance).", "Measured on SbNbO4 (Pna21): band gap 3.1 eV (powder)."], "structure": {"cell": {"a": 5.472, "b": 7.614, "c": 8.249, "alpha": 102.81, "beta": 90.43, "gamma": 93.5}, "sites": [["Nb", "2i", 0.2205, 0.3424, 0.1753], ["Nb", "2i", 0.2418, 0.327, 0.6759], ["Sb", "2i", 0.2415, 0.8866, 0.1545], ["Sb", "2i", 0.2761, 0.8449, 0.6507], ["O", "2i", 0.0024, 0.9043, 0.8165], ["O", "2i", 0.0516, 0.8338, 0.3464], ["O", "2i", 0.081, 0.5526, 0.7459], ["O", "2i", 0.185, 0.3136, 0.9535], ["O", "2i", 0.2689, 0.3267, 0.4593], ["O", "2i", 0.4391, 0.545, 0.2317], ["O", "2i", 0.4355, 0.099, 0.6802], ["O", "2i", 0.4622, 0.1485, 0.1704]], "relaxed_in": "r²SCAN", "starting_structure": "a guess, made by putting other elements into another crystal's structure, and relaxing or resizing it with learned potentials"}, "ground_state": {"method": "r²SCAN", "program": "dft", "energy_above_hull_meV_per_atom": 42, "band_gap_eV": 2.7, "band_gap_with_spin_orbit_eV": 2.69, "magnetic_order": "none"}, "notes_on_the_results": {"notes": ["The remaining notes are on the crystal's structure and ground state.", "The crystal lies 42 meV per atom above another structure of this formula, a measured one (COD 1530606) in space group Pna2_1."]}, "run_times": {"this_property": ["HSE06 single point with band energies, 2 runs (24 atoms): 14 s (12 k-points, bands at 1 k-point) and 38 s (30 k-points, bands at 7 k-points) on 16 vCPUs (AMD EPYC).", "HSE06+SOC single point with band energies (24 atoms, 12 k-points, bands at 1 k-point): 65 s on 32 vCPUs (AMD EPYC).", "Together these used 49 vCPU-minutes."]}}